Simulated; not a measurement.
{"formula": "TiNiSn", "space_group": "F-43m", "property": "the bulk modulus, at the volume where the RPA's energy is least", "method": {"name": "the RPA on the bulk modulus, starting from the crystal as relaxed in r²SCAN", "program": "VASP 6.6.1; our DFT code", "by_quantity": ["bulk modulus: RPA"], "in_general": "Exact exchange plus correlation in the random-phase approximation (RPA), on r²SCAN's orbitals, at five volumes, without vibrations. The ground state's own method gives the curve's shape. Against measurements listed by Goldzak et al. (2022) and Levämäki et al. (2014), it missed on average by 2% for seven simple insulators, 4% for ten nonmagnetic transition metals and 7% for five soft metals. r²SCAN missed by 3, 8 and 6%. VASP gives the exchange and correlation energies, or our DFT code for a soft metal, and in a check the other repeats them. Our own scripts choose the cells, combine and extrapolate the runs, and fit the curve.", "caveats": ["The error is judged from the energies' scatter and their changes with the settings, and from the error of the volume, on which a modulus depends steeply. It leaves out the RPA's own error."]}, "notes": ["VASP calculated the energy by the RPA, with exact exchange, on r²SCAN's orbitals, at 14.05, 15.53, 17.16, 18.97 and 20.96 Å³ per atom.", "The error is judged from the energies' scatter and their changes with the settings, and from the error of the volume, on which a modulus depends steeply. It leaves out the RPA's own error. The calculations went as far as 125 k-points."], "values": {"bulk_modulus_by_the_RPA_in_GPa": 118}, "structure": {"cell": {"a": 5.905}, "sites": [["Ti", "4a", 0, 0, 0], ["Ni", "4c", 0.25, 0.25, 0.25], ["Sn", "4b", 0.5, 0.5, 0.5]], "relaxed_in": "r²SCAN", "starting_structure": "a calculated one from the Materials Project"}, "notes_on_the_results": {"notes": ["Bulk modulus by the RPA: 118 ± 8 GPa, at zero pressure and without vibrations. That is at 17.37 Å³ per atom, where its energy is least.", "From the same cells r²SCAN gives 137 GPa, at its own 17.16 Å³ per atom, and 130 at the RPA's volume.", "At those volumes the RPA's energy lies 338, 74, 0, 42 and 185 meV per atom above the lowest of them, and r²SCAN's figures are 345, 80, 0, 68 and 249.", "r²SCAN's curve is scaled and tilted to fit the RPA's energies, which scatter about it by 7.1 meV per atom. The symmetry is kept, so nothing here tests whether the crystal is stable."], "on_the_method": {"uncertainty_of_the_calculation": {"bulk modulus": "7 GPa"}}}, "run_times": {"this_calculation": ["Our DFT code, r²SCAN relaxation in a fixed cell, 5 runs (3 atoms, 9×9×9 k-mesh, 1 step): 3 to 7 s each on 4 vCPUs, summing to 23 s."]}}